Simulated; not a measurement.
{"formula": "Rb2NiF6", "space_group": "Fm-3m", "property": "relaxed structure and formation energy", "method": {"name": "r²SCAN+U (U = 2.4 eV on Ni)", "program": "our DFT code", "known_error": "On oxides and halides with a U in our tests, it missed measured formation enthalpies by 0.03 eV per atom and volumes by 1% on average. Its competing phases and elements may have used one too. Put on one zero, their energies agreed within 0.13 meV per atom in nine of ten, but about one magnetic run in fifty ended in another state."}, "notes": ["A learned potential took the relaxation's first steps, and DFT finished it. No distortion of lower symmetry was looked for, except any that an order of spins or orbitals brings, so the crystal may be unstable against one.", "The hull is built from a list of measured and predicted phases of these elements, in the same method. Most of those were relaxed by a learned potential and then loosely by DFT, which in a few left the potential's cell as it was.", "The energies of the metals with a U, and of O₂, F₂ and Cl₂, each have a shift that is fitted to measured formation enthalpies.", "In our tests on fluorides of Cr and Co, the method favoured the metal's higher valence by about 0.2 eV per metal atom, which bears on the energy above the hull.", "The formation energy is relative to bcc Rb, Ni's fitted energy and F₂'s fitted energy.", "In a compound of low-spin Fe, Co or Ni without moments, the gap in r²SCAN+U can be too wide as well as too narrow."], "structure": {"cell": {"a": 8.408}, "sites": [["Rb", "8c", 0.25, 0.25, 0.25], ["Ni", "4a", 0, 0, 0], ["F", "24e", 0.2117, 0, 0]], "relaxed_in": "r²SCAN+U (U = 2.4 eV on Ni)", "before_relaxation": {"source": "a measured one from the Crystallography Open Database", "space_group": "Fm-3m", "cell": {"a": 8.462}, "sites": [["Rb", "8c", 0.25, 0.25, 0.25], ["Ni", "4a", 0, 0, 0], ["F", "24e", 0.202, 0, 0]]}}, "values": {"formation_energy_eV_per_atom": -2.417, "energy_above_hull_meV_per_atom": 0, "band_gap_eV": 3.01, "gap_is_direct": false, "least_direct_gap_eV": 3.02, "density_g_per_cm3": 3.84, "volume_Å3_per_atom": 16.51, "magnetic_order": "none", "dimensions_of_bonding": 3, "is_polar": false, "nearest_neighbours_Å": {"Ni–F": 1.78, "Rb–F": 2.99}, "neighbours": {"Rb": "12 F at 2.99 Å [distorted RbF₁₂ cuboctahedron]", "Ni": "6 F at 1.78 Å [NiF₆ octahedron]", "F": "1 Ni at 1.78 Å and 4 Rb at 2.99 Å"}, "shortest_distances_of_other_pairs_Å": {"Rb–Ni": 3.64}, "lowest_mixture_of_other_formulas": [{"formula": "Rb3NiF7", "space_group": "P4/mbm", "share_of_atoms": 0.815, "formation_energy_eV_per_atom": -2.498, "structure_is_from": "the Materials Project"}, {"formula": "NiF3", "space_group": "R-3", "share_of_atoms": 0.148, "formation_energy_eV_per_atom": -1.849, "structure_is_from": "the Materials Project"}, {"formula": "F2", "share_of_atoms": 0.037}], "energy_above_that_mixture_meV_per_atom": -108}, "measured": ["Measured at an unlisted temperature: a = 8.462 Å (Bode and Voss, Zeitschrift für anorganische und allgemeine Chemie 286, 136, 1956; COD 1541452). The relaxed volume is 1.9% smaller. In the measured cell, the relaxed fractional coordinates put every atom within 0.09 Å of its measured place. One Ni atom's 6 nearest F in the measured crystal lie at a mean of 1.71 Å, and in the relaxed one the same atoms lie at a mean of 1.78 Å. Either the calculation or the measurement may be at fault, since published coordinates are often much less sure than the cell.", "Measured: volume 16.83 Å³/atom (diffraction)."], "repeats": [{"of": "relaxation and ground state", "report": ["VASP relaxed Rb₂NiF₆ again in r²SCAN+U, from our DFT code's structure but with its own starting spins, with VASP's own PAW files. Our DFT code's values are in brackets.", "It has space group Fm-3m, with a = 8.415 Å (8.408 Å).", "Formation energy: −2.426 eV per atom (−2.417).", "Volume: 16.55 Å³ per atom (16.51).", "Gap: 3.03 eV (3.01).", "VASP's U acts within its atomic spheres, on other orbitals than our DFT code's, so the codes differ more than they would without a U. VASP's fitted energies for Ni and F were matched to our DFT code's results, so the formation energies agree partly by construction."], "run_times": {"this_calculation": ["The learned potential PET-OMat, finite-difference Hessian to precondition DFT's relaxation (9 atoms): 8 s on 4 vCPUs (AMD EPYC)."]}}], "notes_on_the_results": {"notes": ["Another structure of this formula, one built by analogy with a form of Rb₂PtF₆, in space group P-3m1, lies 16 meV per atom above the crystal.", "The relaxed crystal is itself among the listed phases, one from the Materials Project, and the Materials Project or the COD lists a sample in its space group.", "No moments survive from a start with parallel spins.", "Occupations of the d shells' natural orbitals, out of 1 for each spin, with U = 2.4 eV on Ni: Ni, 1.00 × 3, 0.47 × 2 in both spins.", "The band gap is indirect, from Γ to X. The least direct gap lies at X."]}, "run_times": {"relaxation_and_ground_state": ["Our DFT code, r²SCAN+U single point, 3 runs (9 atoms): from 7 s to 8 s (both of those: 4×4×4 k-mesh, spin-polarised) on 4 vCPUs (AMD EPYC), summing to 22 s.", "Our DFT code, r²SCAN+U relaxation (9 atoms, 4×4×4 k-mesh, 5 steps): 9 s on 4 vCPUs (AMD EPYC).", "Our DFT code, r²SCAN+U single point with band energies, 3 runs (9 atoms, 7×7×7 k-mesh): from 7 s (bands at 11 k-points) to 12 s (bands at 33 k-points) on 4 vCPUs (AMD EPYC), summing to 30 s.", "Together these used 4.1 vCPU-minutes."]}}